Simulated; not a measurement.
{"formula": "CrPd5Se", "space_group": "P4/mmm", "property": "altermagnetism and spin splitting", "method": {"name": "r²SCAN", "program": "dft", "known_error": "Its classing of a given order agreed with a second analysis for all 137 antiferromagnets in our tests, so it is as sure as the calculated order and structure."}, "notes": ["In the calculated order, spins are opposed in all of the Cr–Cr pairs at 3.96 Å and in none at 5.60 Å. The real crystal's pattern can be another.", "The remaining notes are on the crystal's structure and ground state.", "r²SCAN can give a metal moments that are too large, or that the real one lacks, and can choose the wrong order."], "structure": {"cell": {"a": 3.96, "c": 7.102}, "sites": [["Cr", "1a", 0, 0, 0], ["Pd", "1c", 0.5, 0.5, 0], ["Pd", "4i", 0, 0.5, 0.2733], ["Se", "1d", 0.5, 0.5, 0.5]], "relaxed_in": "r²SCAN", "starting_structure": "a calculated one from the Alexandria database"}, "values": {"is_altermagnet": false, "largest_spin_moment_within_a_sphere_μB": 3.55}, "ground_state": {"method": "r²SCAN", "program": "dft", "energy_above_hull_meV_per_atom": 45, "magnetic_order": "antiferromagnetic"}, "notes_on_the_results": {"notes": ["It isn't an altermagnet, since a translation takes one spin's atoms to the other's, which makes the two spins' bands the same at every k-point. None of the orders that were searched is one."]}}